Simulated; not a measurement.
{"formula": "CaZn2Sb2", "space_group": "P-3m1", "property": "point defect", "of": {"defect": "Sb vacancy"}, "method": {"name": "DD-RSH-CAM supercell at one k-point, with the atoms held where r²SCAN+rVV10 left them after a search in PBEsol, and corrected for its size", "program": "Our DFT code for the hybrid's energies, with VASP 6.6.1 for the search and the defect's orbitals, our DFT code for the band gap and the permittivities, and pydefect 0.10.1 for the correction", "known_error": "Seven anion vacancies' levels were 0.2 eV from measured ones on average. Those checks against measurement, and any on this hybrid's levels in the notes, took its energies from VASP, and weren't repeated with our DFT code's, which are used here."}, "notes": ["Those differ slightly, which adds to the error of any difference between the runs, and can by itself fail a check.", "The remaining notes are on the crystal's structure and ground state.", "With spin–orbit coupling a gap in r²SCAN+rVV10 is usually too narrow, so it needn't be nearer the real one than the gap without."], "caution": "Some of these results are doubtful; see the notes after them.", "values": {"host_band_gap_eV": 0.58, "stable_charges": [1, -1, -2, -3], "further_charges_may_be_stable": true, "transition_levels": [{"charges": "+1/-1", "above_valence_band_eV": 0.37, "below_conduction_band_eV": 0.21}, {"charges": "-1/-2", "above_valence_band_eV": 0.38, "below_conduction_band_eV": 0.2}, {"charges": "-2/-3", "above_valence_band_eV": 0.56, "below_conduction_band_eV": 0.02}]}, "structure": {"cell": {"a": 4.42, "c": 7.413}, "sites": [["Ca", "1a", 0, 0, 0], ["Zn", "2d", "1/3", "2/3", 0.3684], ["Sb", "2d", "1/3", "2/3", 0.7422]], "relaxed_in": "r²SCAN+rVV10", "starting_structure": "a measured one from the Crystallography Open Database"}, "ground_state": {"method": "r²SCAN+rVV10", "program": "our DFT code", "energy_above_hull_meV_per_atom": 0, "magnetic_order": "none"}, "notes_on_the_results": {"notes": ["Charges from +3 to −3 were calculated, in a supercell of 50 atoms whose images lie 10.7 Å apart. There, at one mean-value k-point, away from Γ, VASP relaxed 20 defect structures with PBEsol, and then, with r²SCAN+rVV10, the best at each charge that the defect held. A relaxation stops, often at its first step in the second functional, once it is predicted to gain under 4 meV more in the first or 8 meV in the second, and that gain is counted. One that runs out of steps may have up to 50 meV left. The size correction (after Kumagai and Oba) uses a static permittivity of 19 to 22 by axis, from our DFT code's perturbation theory with r²SCAN. That functional gives this crystal a direct gap of only 0.16 eV, so the permittivity is a rough one, from a coarse k-mesh that avoids the points of high symmetry.", "VASP then ran DD-RSH-CAM on five of the defect's structures and on the perfect cell, with the atoms held. Those are the states that were stable in r²SCAN or might become so, and the hybrid hasn't tested any other charge. The valence-band top is the perfect cell's highest level, moved by r²SCAN's step from its k-point to the true top, and the gap of 0.6 eV is DD-RSH-CAM's by our DFT code. Spin–orbit coupling is left out, and may narrow that gap by up to a few tenths of an eV. DD-RSH-CAM's share of exact exchange falls from 100% at short range to 7% at long range, which is the inverse of the crystal's electronic permittivity, and is half way between at 0.4 Å. Our DFT code then ran each of VASP's DD-RSH-CAM supercells again, with its own PAW files, starting from VASP's spins, and sought no other spin. The hybrid's energies and forces, the potentials for its size corrections and the perfect cell's levels are all our DFT code's. VASP's runs give only the shapes and heights of the defect's orbitals, which decide whether a state counts, and the atoms' shares of the spin.", "As the Fermi level rises through the gap, the defect's charge goes from +1 to −1, then −2, then −3. (+1/−1) lies 0.37 eV above the valence-band top and 0.21 eV below the conduction-band bottom. It takes more than one electron at once, but there the charge 0 lies 0.00 eV higher, so near that a negative U isn't shown. (−1/−2) lies 0.38 eV above the valence-band top and 0.20 eV below the conduction-band bottom. (−2/−3) lies 0.56 eV above the valence-band top and 0.02 eV below the conduction-band bottom.", "Counting from the valence-band top, the study from r²SCAN+rVV10's energies, in HSE06's gap of 0.5 eV, has (+1/−1) unsettled at 0.05 eV; (−1/−2) at 0.31 eV; (−2/−3) at 0.46 eV. That puts (−1/−2) 0.20 eV and (−2/−3) 0.04 eV below HSE06's conduction-band bottom.", "At a charge of +1, one Zn atom nearby moves 1.1 Å towards the site, and then has 3 Zn at 2.62 to 2.65 Å and 3 Sb at 2.94 Å. At a charge of −1, one Zn atom nearby moves 2.6 Å, into the empty site, and then has 3 Zn at 2.41 to 2.55 Å and 3 Ca at 3.23 to 3.27 Å. At a charge of −2, with one unpaired electron and 49% of the atoms' spin on two Zn and two Sb, one Zn atom nearby moves 2.6 Å, into the empty site, and then has 3 Zn at 2.43 to 2.55 Å and 3 Ca at 3.08 to 3.13 Å. At a charge of −3, one Zn atom nearby moves 2.6 Å, into the empty site, and then has 3 Zn at 2.44 to 2.58 Å and 3 Ca at 2.99 to 3.03 Å.", "That near the conduction-band bottom, and at so high a charge, (−1/−2) and (−2/−3) may not lie in the gap at all, given the error of the correction for the cell's size. Not every starting structure settled in the search for a distortion that traps a hole at a charge of −1, so a lower state at a charge of 0 may have been missed.", "At a charge of −1, −2 and −3 it has in effect become Zn on Sb's site beside a vacancy of Zn. No barrier to that change was calculated, so a plain vacancy may persist, with other levels. Only the nearest neighbours are listed, so longer bonds may be left out.", "The charge −2 is stable by only 0.09 eV, which is within this method's error, so it may not be stable at all.", "The remaining notes are on the crystal's structure and ground state.", "In r²SCAN+rVV10, a gap as narrow as this crystal's is often half the real one, or less."]}, "run_times": {"this_property": ["Our DFT code, r²SCAN DFPT permittivity and Born charges with their ground state (5 atoms, 375 k-points, 1,458-point k-mesh for the density and further k-points of its own for the field's response): 40 s on 16 vCPUs (AMD EPYC).", "Our DFT code, RPA@r²SCAN dielectric matrix at one q-point with its ground state (5 atoms, 9 k-points, 1,126 empty bands, 150 eV screening cutoff): 12 s on 16 vCPUs (AMD EPYC).", "Our DFT code, DD-RSH-CAM single point (5 atoms, 144 k-points): 25 s on 16 vCPUs (AMD EPYC).", "Our DFT code, DD-RSH-CAM's screened stand-in single point with band energies (5 atoms, 144 k-points, bands at 4 k-points): 43 s on 16 vCPUs (AMD EPYC).", "Our DFT code, r²SCAN single point, 2 runs (5 atoms): 6 s (75 k-points) and 7 s (375 k-points) on 4 vCPUs (AMD EPYC).", "Our DFT code, r²SCAN single point with band energies, 3 runs (5 atoms, 240 k-points): from 7 s (bands at 3 k-points) to 18 s (bands at 139 k-points) on 4 vCPUs, summing to 33 s.", "Our DFT code, HSE06 single point (5 atoms, 144 k-points): 20 s on 16 vCPUs (AMD EPYC).", "Our DFT code, HSE06 single point with band energies (5 atoms, 144 k-points, bands at 4 k-points): 43 s on 16 vCPUs (AMD EPYC).", "Our DFT code, r²SCAN single point with band energies (5 atoms, 196 k-points, bands at 4 k-points): 7 s on 4 vCPUs (AMD EPYC).", "Our DFT code, r²SCAN DFPT permittivity and Born charges with their ground state (5 atoms, 75 k-points): 2.3 min on 4 vCPUs (AMD EPYC).", "Our DFT code, r²SCAN DFPT Γ-point phonons with their ground state (5 atoms, 75 k-points): 4.5 min on 4 vCPUs (AMD EPYC).", "pydefect, finite-size charge corrections, 30 runs: 2 to 4 s each on 4 vCPUs, summing to 70 s.", "Our DFT code, DD-RSH-CAM single point of a supercell, 6 runs (1 k-point): from 76 s (49 atoms) to 3.6 min (49 atoms, spin-polarised) on 4 vCPUs (Intel Xeon), summing to 15 min.", "Its runs, timed or not, include those on the perfect crystal, and the semilocal search for the defect's structures."]}}